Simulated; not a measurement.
{"formula": "Ca3EuCl4F4", "space_group": "P4mm", "property": "relaxed structure and formation energy", "method": {"name": "r²SCAN", "program": "dft", "known_error": "On oxides and halides in our tests, it missed measured formation enthalpies by 0.07 eV per atom and volumes by 1% on average. Its competing phases and elements may have used any of our builds. Put on one zero, their energies agreed within 0.13 meV per atom in nine of ten, but about one magnetic run in fifty ended in another state."}, "notes": ["A learned potential took the relaxation's first steps, and DFT finished it. No distortion of lower symmetry was looked for, except any that an order of spins or orbitals brings, so the crystal may be unstable against one.", "The hull is built from a list of measured and predicted phases of these elements, in the same method. Most of those were relaxed by a learned potential and then loosely by DFT, which in a few left the potential's cell as it was.", "A label such as Ca1 counts that element's sites, in the structure's order.", "Our list of phases has no other structure of this formula, so none was compared.", "r²SCAN can make the volume of a compound of divalent Eu 5% too small.", "r²SCAN can choose the wrong magnetic order, or give one to a crystal that really has none."], "caution": "Some of these results are doubtful; see the notes after them.", "structure": {"cell": {"a": 3.93, "c": 13.743}, "sites": [["Ca", "1a", 0, 0, 0], ["Ca", "1a", 0, 0, 0.4884], ["Ca", "1b", 0.5, 0.5, 0.1898], ["Eu", "1b", 0.5, 0.5, 0.6924], ["Cl", "1a", 0, 0, 0.2664], ["Cl", "1a", 0, 0, 0.771], ["Cl", "1b", 0.5, 0.5, 0.4081], ["Cl", "1b", 0.5, 0.5, 0.9193], ["F", "2c", 0.5, 0, 0.0935], ["F", "2c", 0.5, 0, 0.5827]], "relaxed_in": "r²SCAN", "before_relaxation": {"source": "a calculated one, made by putting other elements into a structure from the Materials Project or the Crystallography Open Database and relaxing it with the learned potential PET-OMat", "space_group": "P4mm", "cell": {"a": 3.982, "c": 13.73}, "sites": [["Ca", "1a", 0, 0, 0], ["Ca", "1a", 0, 0, 0.4883], ["Ca", "1b", 0.5, 0.5, 0.1915], ["Eu", "1b", 0.5, 0.5, 0.6936], ["Cl", "1a", 0, 0, 0.269], ["Cl", "1a", 0, 0, 0.7729], ["Cl", "1b", 0.5, 0.5, 0.4083], ["Cl", "1b", 0.5, 0.5, 0.918], ["F", "2c", 0.5, 0, 0.094], ["F", "2c", 0.5, 0, 0.5842]]}}, "values": {"formation_energy_eV_per_atom": -3.509, "energy_above_hull_meV_per_atom": 6, "cohesive_energy_eV_per_atom": 4.94, "band_gap_eV": 1.17, "gap_is_direct": false, "least_direct_gap_eV": 1.24, "density_g_per_cm3": 3.83, "volume_Å3_per_atom": 17.68, "magnetic_order": "ferromagnetic", "kind_of_order_is_decided_in_this_method": false, "net_moment_μB_per_formula_unit": 7.0, "dimensions_of_bonding": 3, "is_polar": true, "nearest_neighbours_Å": {"Ca–F": 2.35, "Eu–F": 2.48, "Ca–Cl": 2.97, "Eu–Cl": 2.98}, "neighbours": {"Ca1, Ca2 and Ca3": "4 F at 2.35 to 2.37 Å and 5 Cl at 2.97 to 3.15 Å [more Cl from 3.66 Å]", "Eu": "4 F at 2.48 Å and 5 Cl (4 at 2.98 and 1 at 3.12 Å)", "Cl1 and Cl3": "5 Ca at 2.97 to 3.05 Å", "Cl2": "4 Eu at 2.98 Å and 1 Ca at 3.15 Å", "Cl4": "4 Ca at 2.99 Å and 1 Eu at 3.12 Å", "F1": "4 Ca (2 at 2.35 and 2 at 2.37 Å)", "F2": "2 Ca at 2.35 Å and 2 Eu at 2.48 Å"}, "shortest_distances_of_other_pairs_Å": {"Ca–Ca": 3.81, "Eu–Eu": 3.93, "Ca–Eu": 3.95}, "lowest_mixture_of_other_formulas": [{"formula": "CaClF", "space_group": "P4/nmm", "share_of_atoms": 0.75, "formation_energy_eV_per_atom": -3.52, "structure_is_from": "the Materials Project"}, {"formula": "EuClF", "space_group": "P4/nmm", "share_of_atoms": 0.25, "formation_energy_eV_per_atom": -3.501, "structure_is_from": "the Materials Project"}], "energy_above_that_mixture_meV_per_atom": 6}, "notes_on_the_results": {"notes": ["Through their 5 Cl and 4 F, Ca1 and Ca2 each share faces with 4 Ca, edges with 4 Ca and 4 Eu, and corners with 4 Ca. Through its 5 Cl and 4 F, Ca3 shares faces with 4 Ca, edges with 8 Ca, and corners with 4 Ca. Through its 5 Cl and 4 F, Eu shares faces with 4 Eu, edges with 8 Ca, and corners with 4 Eu.", "The formation energy is relative to fcc Ca, distorted bcc Eu (antiferromagnetic in r²SCAN), Cl₂ molecules and F₂ molecules.", "The magnetic order is undecided, since the lowest states are too close to rank with confidence.", "The band gap is indirect, from A to Γ. Both edges of the gap belong to the majority spin. The least direct gap within one spin lies at Γ. r²SCAN puts europium's filled 4f states too high, so the real gap may be much wider than r²SCAN's."]}, "run_times": {"relaxation_and_ground_state": ["r²SCAN single point, 12 runs (spin-polarised): from 7 s (12 atoms, 50 k-points, light settings) to 50 s (24 atoms, 128 k-points) on 4 vCPUs, summing to 4.7 min.", "r²SCAN single point, 2 runs (48 atoms, spin-polarised): 33 s (16 k-points, light settings) and 1.8 min (64 k-points) on 16 vCPUs (Intel Xeon).", "r²SCAN relaxation (12 atoms, 50 k-points, spin-polarised, 4 steps): 42 s on 4 vCPUs (Intel Xeon Platinum 8259CL).", "r²SCAN single point with band energies, 2 runs (12 atoms, 256 k-points, spin-polarised): 41 s (bands at 40 k-points) and 57 s (bands at 6 k-points) on 4 vCPUs.", "Together these used 66 vCPU-minutes."]}}